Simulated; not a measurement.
{"formula": "K2NdErTe4", "space_group": "P2/m", "property": "refractive index and optical absorption", "method": {"name": "r²SCAN+rVV10 by independent particles, moved to HSE06's gap, without excitons, local fields, phonons or spin–orbit coupling", "program": "our DFT code", "known_error": "We have no test with 4f electrons held in the core, and in our tests on 54 other crystals with direct gaps over 1.2 eV, it missed the refractive index measured below the gap by 3% on average."}, "notes": ["If p, d or f levels of Te form a band edge, spin–orbit coupling mixes them, which can brighten a weak or forbidden transition, though not one that parity forbids, and can shrink the spread between polarisations. The 4f electrons of Nd and Er are held in the core, so every transition from or to them is missing, and the real crystal can absorb light below these onsets.", "The onsets share the error of HSE06's gap. In our tests on six semiconductors with 4f electrons in the core, HSE06's gap was narrower than the measured one, mostly an edge of absorption, by 0.35 eV on average and by up to 0.6.", "The remaining notes are on the crystal's structure and ground state.", "Nd and Er are calculated as trivalent, with their 4f electrons held in the core, so those moments and levels are left out. Their PAW files are pslibrary's, regenerated with an added f projector that was set by agreement with VASP.", "The gap in r²SCAN+rVV10 is typically 20 to 30% too narrow, by our tests.", "With spin–orbit coupling a gap in r²SCAN+rVV10 is usually too narrow, so it needn't be nearer the real one than the gap without.", "The ground state's values with spin–orbit coupling are our DFT code's without it, plus the changes that VASP finds in r²SCAN, since our DFT code can't add it with our PAW files that hold 4f electrons in the core."], "caution": "Some of these results are doubtful; see the notes after them.", "values": {"refractive_index_at_long_wavelengths": 2.51, "electronic_permittivity": 6.31, "refractive_index_at_589_nm": 2.84, "refractive_index_at_589_nm_by_polarisation": {"perpendicular to the ab plane": 2.61, "along a": 2.95, "along b": 2.95}, "birefringence_at_long_wavelengths": 0.186, "birefringence_at_589_nm": 0.348, "abbe_number": null, "onset_of_direct_absorption_at_1_per_μm_eV": 2.64, "onset_above_band_gap_eV": 0.79, "onset_of_direct_absorption_at_10_per_μm_eV": 2.83, "direct_absorption_at_589_nm_per_μm": 0.16, "efficiency_of_an_ideal_solar_cell_0.5_μm_thick_by_direct_absorption_percent": 10.5}, "structure": {"cell": {"a": 7.804, "b": 4.5, "c": 8.513, "beta": 107.76}, "sites": [["K", "1a", 0, 0, 0], ["K", "1e", 0.5, 0.5, 0], ["Nd", "1f", 0, 0.5, 0.5], ["Er", "1g", 0.5, 0, 0.5], ["Te", "2m", 0.2475, 0, 0.7161], ["Te", "2n", 0.2714, 0.5, 0.2885]], "relaxed_in": "r²SCAN+rVV10", "starting_structure": "a calculated one from the Alexandria database"}, "ground_state": {"method": "r²SCAN+rVV10", "program": "our DFT code", "energy_above_hull_meV_per_atom": 5, "magnetic_order_without_4f_moments": "none"}, "notes_on_the_results": {"notes": ["Every transition is moved up by 0.36 eV, which makes the least direct gap 1.86 eV, as in HSE06. That is also its band gap.", "The transition across r²SCAN+rVV10's least direct gap, at Γ, is weak: its Kane energy 2|p|²/m is 0.08 eV, as a mean over polarisations. That is summed over the 2 transitions within about 0.03 eV of the lowest. The first transition at that point whose mean Kane energy is 1 eV or more lies 0.92 eV higher.", "Direct absorption that is under 1 per μm, but can still matter in a thick piece, begins at the least direct gap of 1.86 eV.", "Some polarisation reaches 1 per μm at 2.45 eV, and at 2.78 eV all of them do, a spread of 0.33 eV. The first polarisation lies along b and the last nearly perpendicular to the ab plane, 90° apart.", "Up to 9 eV, the mean ε₂, smoothed by 0.1 eV, has peaks of 11 at 3.1 eV, 9.4 at 5.3 eV and 8.6 at 6.3 eV.", "Light of 589 nm lies above the direct gap, so the index there is the real part of a complex one, which we haven't tested and which can change fast with the wavelength. The mean index rises by 0.4305 from 656 to 486 nm, for an Abbe number of 4.3, which doesn't count, since the crystal absorbs at or near those wavelengths.", "Sunlight (AM1.5G) offers 18.0 mA/cm² above the band gap of 1.86 eV, of which a film 500 nm thick on a mirror, with no reflection at its front, absorbs 7.4. With only the radiative loss of a perfect absorber with that gap, a film's efficiency would be 10.5%.", "Spin–orbit coupling, which is left out, narrows the least direct gap by an estimated 0.30 eV, and may move the onsets by as much. The absorption at 589 nm could then be much stronger. A solar cell's efficiency could be far from this one.", "The remaining notes are on the crystal's structure and ground state.", "The ground state's band edges weren't searched for again with spin–orbit coupling, so its gap with that may be too wide."]}, "run_times": {"this_property": ["Our DFT code, HSE06 single point with band energies (8 atoms, 54 k-points, bands at 3 k-points): 2.8 min on 16 vCPUs (Intel Xeon).", "Our DFT code, r²SCAN+rVV10 single point with independent-particle optics (8 atoms, 54 k-points, 111 bands, k·p interpolation between the k-points): 75 s on 4 vCPUs (Intel Xeon).", "Our DFT code, r²SCAN+rVV10 single point with independent-particle optics (8 atoms, 54 k-points, 1 k-point for the optics, 27 empty bands): 36 s on 4 vCPUs (Intel Xeon).", "Together these used 52 vCPU-minutes."]}}